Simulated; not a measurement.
{"series": "Fe_Mo in monolayer MoS₂", "what_changes": "the biaxial strain", "about": "These values are gathered from the members' own records, and the series may have further members that aren't given here. A pair of members is compared in the methods that have both. The methods disagree on it if two put it in opposite orders, each by more than any stated margin, and it's otherwise too close to tell if one is within that margin. Signs are counted likewise. A percentage is null where the mean size is within the margin. Agreement between methods doesn't show that they're right.", "quantities": [{"quantity": "the neutral defect's formation energy, with every element from its own phase, in eV", "methods_and_checks": ["Plane-wave DFT, of single defects or pairs in free-standing monolayers, in cells of 72 to 252 sites at Γ, with no spin–orbit coupling. Each charge's lowest shape and spin was searched for, and charged cells are corrected to a lone defect. HSE06, r²SCAN+rVV10 and rev-vdW-DF2 are relaxed on their own lattices. The screened hybrid, whose exact exchange follows the sheet's screening, is a single point on HSE06's structure. X_Y is X on a site of Y, v a vacancy, ad an adatom and i an interstitial. The levels missed their lab check, by about 15% of the gap against 12 that were measured on substrates, and ordered those no better than chance. HSE06's type of doping was right in 24 of 26 cases. No formation energy was checked against a measurement."], "members": [{"member": "-2%", "note": "Its reservoir is a metal that HSE06 suits poorly. ", "HSE06": 3.89, "r²SCAN+rVV10": 3.49, "rev-vdW-DF2": 2.93}, {"member": "0%", "note": "Its reservoir is a metal that HSE06 suits poorly.", "HSE06": 3.74, "r²SCAN+rVV10": 3.54, "rev-vdW-DF2": 3.0}, {"member": "+2%", "note": "Its reservoir is a metal that HSE06 suits poorly.", "HSE06": 3.51, "r²SCAN+rVV10": 3.52, "rev-vdW-DF2": 3.0}, {"member": "+4%", "note": "Its reservoir is a metal that HSE06 suits poorly.", "HSE06": 3.19, "r²SCAN+rVV10": 3.34, "rev-vdW-DF2": 2.96}], "agreement": {"margin": 0.1, "all methods": {"on_each_member's_sign": {"agree": 4, "disagree": 0}, "on_each_pair's_order": {"agree": 0, "disagree": 0, "too_close_to_tell": 6}}, "r²SCAN+rVV10 against HSE06": {"on_each_member's_sign": {"agree": 4, "disagree": 0}, "on_each_pair's_order": {"agree": 3, "disagree": 0, "too_close_to_tell": 3}, "mean_difference": -0.11, "mean_absolute_difference_as_percent_of_the_mean_size": 5.3, "mean_absolute_difference_in_changes_between_members_as_percent_of_their_mean_size": 79.8}, "rev-vdW-DF2 against HSE06": {"on_each_member's_sign": {"agree": 4, "disagree": 0}, "on_each_pair's_order": {"agree": 0, "disagree": 0, "too_close_to_tell": 6}, "mean_difference": -0.61, "mean_absolute_difference_as_percent_of_the_mean_size": 17.0, "mean_absolute_difference_in_changes_between_members_as_percent_of_their_mean_size": 103.9}}}, {"quantity": "the (+1/0) level, in eV above the middle of each method's own gap"}, {"quantity": "the (0/-1) level, in eV above the middle of each method's own gap"}]}